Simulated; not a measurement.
{"formula": "BaFeGa3", "space_group": "Pm-3m", "property": "magnetic ground state among collinear orders", "method": {"name": "r²SCAN", "program": "dft", "known_error": "On metals of V to Ni other than oxides and halides in our tests, it told rightly whether a magnet has a net moment or is an antiferromagnet in 82 of 96, made strong magnets' net moments 14% too large on average, and gave moments to 13 of 22 that have no magnetic order."}, "notes": ["The moments are spins alone, and a site's is that within a sphere whose radius is about 0.4 of its atom's shortest bond.", "r²SCAN puts the magnetic metals Cr, Fe and Co too low in energy beside many of their compounds, so one that has been made can seem unstable, most of all where that element is among its competing phases.", "r²SCAN can give a metal moments that are too large, or that the real one lacks, and can choose the wrong order."], "caution": "Some of these results are doubtful; see the notes after them.", "values": {"magnetic_order": "antiferromagnetic", "kind_of_order_is_decided_in_this_method": true, "net_moment_μB_per_formula_unit": 0.0, "site_moments_μB": {"Fe": [1.88, -1.88]}, "list_of_orders": [{"order": "the ground state's order (spins opposed in all of the Fe–Fe pairs at 4.71 Å)", "energy_meV_per_magnetic_atom": -84}, {"order": "spins opposed in 2/3 of the Fe–Fe pairs at 4.71 Å", "energy_meV_per_magnetic_atom": -9.8}, {"order": "parallel spins (1.1 μB on Fe)", "energy_meV_per_magnetic_atom": 0}, {"order": "spins opposed in 1/3 of the Fe–Fe pairs at 4.71 Å (1.5 μB on Fe)", "energy_meV_per_magnetic_atom": 14.4}]}, "structure": {"cell": {"a": 4.735}, "sites": [["Ba", "1a", 0, 0, 0], ["Fe", "1b", 0.5, 0.5, 0.5], ["Ga", "3c", 0, 0.5, 0.5]], "relaxed_in": "r²SCAN", "starting_structure": "a calculated one from the Alexandria database"}, "ground_state": {"method": "r²SCAN", "program": "dft", "energy_above_hull_meV_per_atom": 126}, "notes_on_the_results": {"notes": ["By their coarse meshes of k-points, the list's energies can be several meV off.", "Spins are opposed in all of the Fe–Fe pairs at 4.74 Å and in none at 6.70 Å. The spins form alternating (111) layers, 2.7 Å apart.", "This is the lowest state found from ten collinear starts. The list's distances and energies, per Fe, are from rougher runs with fewer k-points, on the structure relaxed from parallel spins. With the two compared states relaxed and with the full k-points, this state lies 94 meV per Fe below parallel spins. The list leaves out the state without moments, which lies at +84."]}}